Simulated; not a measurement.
{"formula": "CuSiP2", "space_group": "I-42d", "property": "orbital make-up of the electronic states", "method": {"name": "r²SCAN, with Löwdin's projections of the states", "program": "our DFT code", "known_error": "In our tests on 61 crystals, our DFT code and VASP agreed within 0.05 eV on a centre and 1 point on a share nine times in ten, but another choice of orbitals often changes a share by 10 to 60% of itself, and typically moves a centre by 0.1 eV, or by 0.3 for an early metal's d and 0.7 for a metal's p."}, "notes": ["Our DFT code projects the states on free atoms' orbitals, made orthogonal by Löwdin's method, and our own script averages over energy, so counts and shares are approximate.", "A shell's centre is the mean energy of the middle 80% of its filled states, over all its element's atoms, and its marks are the means around their 10% and 90% points. Its count includes its share of the bonds, so a formally empty shell has one too.", "Energies are from the Fermi level, and states are counted down to −12 eV, or −17 for Si 3p and P 3p. A shell may have gaps between its marks, so its centre is a mean and needn't be a level. Weight in a distant band can pull a mark far out, and the centre too.", "Densities of states are of both spins, and are converged to about 5%, except beside narrow peaks and in dips. Those at the Fermi level are averaged over about 0.1 eV, so beside a steep edge they take in its tail.", "The rest of the states lies in shells that aren't named, such as most elements' outer s, or in no orbital, as between the atoms. Most metals' empty p shells aren't projected on, so their neighbours' counts and shares take in part of that weight."], "values": {"filled_shells": {"Cu 3d": {"electrons_per_atom": 9.6, "centre_eV": -3.19, "lower_mark_eV": -4.3, "upper_mark_eV": -1.5}, "Si 3p": {"electrons_per_atom": 2.5, "centre_eV": null, "lower_mark_eV": null, "upper_mark_eV": -1.8}, "P 3p": {"electrons_per_atom": 3.8, "centre_eV": -3.54, "lower_mark_eV": -6.8, "upper_mark_eV": -0.7}}, "states_at_the_fermi_level_per_eV_per_atom": 0.59, "mean_states_per_eV_per_atom_in_ranges_from_the_fermi_level": {"−1.5 to 0 eV": 0.52, "−0.3 to 0 eV": 0.49, "0 to 0.3 eV": 0.56, "0 to 1.5 eV": 0.17}, "shares_at_the_fermi_level_percent": {"P 3p": 65, "Cu 3d": 21, "Si 3p": 5, "the rest": 9}, "states_at_the_fermi_level_per_eV_per_atom_of_its_element": {"Cu 3d": 0.49, "Si 3p": 0.12, "P 3p": 0.76}}, "structure": {"cell": {"a": 5.259, "c": 10.255}, "sites": [["Cu", "4a", 0, 0, 0], ["Si", "4b", 0, 0, 0.5], ["P", "8d", 0.2485, 0.25, 0.125]], "relaxed_in": "r²SCAN", "starting_structure": "a calculated one from the Alexandria database"}, "ground_state": {"method": "r²SCAN", "program": "our DFT code", "energy_above_hull_meV_per_atom": 68, "magnetic_order": "none"}, "notes_on_the_results": {"notes": ["Part of Si 3p lies far down, among the s bands, which pull its lower mark down to −11.4 eV, and can pull its centre too, which comes out at −5.46 eV, so neither is given as a value.", "Within 1.5 eV of the Fermi level the density of states, per eV and atom and averaged over about 0.1 eV, is highest (0.73) at the lower end of that range. Within 1.5 eV of the Fermi level it is lowest (0.000) at +1.40 eV."]}, "run_times": {"this_property": ["Our DFT code, r²SCAN single point with density of states (8 atoms, 8×8×8 k-mesh, 14×14×14 k-mesh for the density of states): 21 s on 16 vCPUs (AMD EPYC)."]}}